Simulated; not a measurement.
{"formula": "Hf6ZnIn5", "space_group": "Cmmm", "property": "relaxed structure and formation energy", "method": {"name": "r²SCAN", "program": "dft", "known_error": "On alloys and other crystals with few anions or none in our tests, it missed measured formation enthalpies by 0.05 eV per atom and volumes by 1.5% on average. Its competing phases and elements may have used any of our builds. Put on one zero, their energies agreed within 0.13 meV per atom in nine of ten, but about one magnetic run in fifty ended in another state."}, "notes": ["A learned potential took the relaxation's first steps, and DFT finished it. No distortion of lower symmetry was looked for, except any that an order of spins or orbitals brings, so the crystal may be unstable against one.", "The values with spin–orbit coupling rest on a further run, with no atom moved. All the others leave it out.", "The hull is built from a list of measured and predicted phases of these elements, in the same method. Most of those were relaxed by a learned potential and then loosely by DFT, which in a few left the potential's cell as it was.", "In our tests the cohesive energies of 22 transition metals missed by 0.4 eV per atom on average, and a compound carries its elements' errors in proportion.", "The states at the Fermi level are averaged over about 0.1 eV.", "A label such as Hf1 counts that element's sites, in the structure's order.", "The formation energy is relative to hcp Hf, hcp Zn and tetragonal In.", "Our list of phases has no other structure of this formula, so none was compared."], "structure": {"cell": {"a": 4.348, "b": 13.064, "c": 8.776}, "sites": [["Hf", "4k", 0, 0, 0.2425], ["Hf", "8n", 0, 0.3347, 0.2437], ["Zn", "2b", 0.5, 0, 0], ["In", "2c", 0.5, 0, 0.5], ["In", "4i", 0, 0.1623, 0], ["In", "4j", 0, 0.1667, 0.5]], "relaxed_in": "r²SCAN", "before_relaxation": {"source": "a guess, made by putting other elements into a known structure and scaling its cell", "space_group": "Cmmm", "cell": {"a": 4.4, "b": 13.161, "c": 8.724}, "sites": [["Hf", "4k", 0, 0, 0.2419], ["Hf", "8n", 0, 0.3348, 0.2445], ["Zn", "2b", 0.5, 0, 0], ["In", "2c", 0.5, 0, 0.5], ["In", "4i", 0, 0.1635, 0], ["In", "4j", 0, 0.1666, 0.5]]}}, "values": {"formation_energy_eV_per_atom": -0.238, "energy_above_hull_meV_per_atom": 23, "cohesive_energy_eV_per_atom": 4.54, "band_gap_eV": 0.0, "states_at_fermi_level_per_eV_per_atom": 0.6, "unenhanced_sommerfeld_coefficient_mJ_per_K2_per_mol_of_atoms": 1.42, "density_g_per_cm3": 11.4, "volume_Å3_per_atom": 20.77, "magnetic_order": "none", "formation_energy_with_spin_orbit_eV_per_atom": -0.239, "band_gap_with_spin_orbit_eV": 0.0, "states_at_fermi_level_with_spin_orbit_per_eV_per_atom": 0.61, "dimensions_of_bonding": 3, "is_polar": false, "nearest_neighbours_Å": {"Hf–In": 3.0, "Hf–Zn": 3.04, "Zn–In": 3.04, "In–In": 3.08}, "neighbours": {"Hf1": "6 In (2 at 3.00 and 4 at 3.14 Å), 2 Zn at 3.04 Å and 4 Hf at 3.06 Å [cuboctahedron]", "Hf2": "1 Zn at 3.04 Å, 7 In at 3.05 to 3.14 Å and 4 Hf (2 at 3.06 and 2 at 3.10 Å) [cuboctahedron]", "Zn": "4 In at 3.04 Å and 8 Hf at 3.04 Å [cuboctahedron]", "In1": "4 In at 3.08 Å and 8 Hf (4 at 3.12 and 4 at 3.14 Å) [cuboctahedron]", "In2": "8 Hf (2 at 3.00, 4 at 3.05 and 2 at 3.11 Å), 2 Zn at 3.04 Å and 2 In at 3.16 Å [cuboctahedron]", "In3": "4 In at 3.08 Å and 8 Hf (4 at 3.13 and 4 at 3.14 Å) [cuboctahedron]"}, "lowest_mixture_of_other_formulas": [{"formula": "HfIn", "space_group": "P4/mmm", "share_of_atoms": 0.625, "formation_energy_eV_per_atom": -0.257, "structure_is_by_analogy": true}, {"formula": "Hf2Zn2In", "space_group": "Cmmm", "share_of_atoms": 0.208, "formation_energy_eV_per_atom": -0.293, "structure_is_from": "OQMD"}, {"formula": "Hf5In3", "space_group": "P4/mmm", "share_of_atoms": 0.167, "formation_energy_eV_per_atom": -0.231, "structure_is_from": "Alexandria"}], "energy_above_that_mixture_meV_per_atom": 23}, "notes_on_the_results": {"notes": ["No lower state came from starting with parallel or opposed spins."]}, "run_times": {"relaxation_and_ground_state": ["The learned potential PET-MAD, first guess at the structure, which DFT may not use (12 atoms): 12 s on 4 vCPUs (Intel Xeon).", "r²SCAN single point, 8 runs (12 atoms): from 21 s (120 k-points, light settings) to 50 s (120 k-points, spin-polarised, light settings) on 4 vCPUs (Intel Xeon), summing to 4.9 min.", "r²SCAN single point, 3 runs: from 10 s (12 atoms, 400 k-points) to 15 s (24 atoms, 60 k-points, spin-polarised, light settings) on 16 vCPUs, summing to 39 s.", "r²SCAN relaxation, 2 runs (12 atoms): 8 s (144 k-points, 5 steps) and 12 s (400 k-points, 4 steps) on 16 vCPUs (AMD EPYC).", "r²SCAN single point with band energies (12 atoms, 162 k-points, bands at 168 k-points): 25 s on 16 vCPUs (Intel Xeon).", "r²SCAN single point with density of states (12 atoms, 96 k-points, 768-point k-mesh for the density of states): 13 s on 16 vCPUs (AMD EPYC).", "r²SCAN+SOC single point with density of states (12 atoms, 96 k-points, 768-point k-mesh for the density of states): 50 s on 16 vCPUs (AMD EPYC).", "Together these used 60 vCPU-minutes."]}}